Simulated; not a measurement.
{"formula": "Ti2Fe3Sn", "space_group": "P6_3/mmc", "property": "magnetic moments under pressure", "method": {"name": "r²SCAN, from cells of slightly less and more volume with the shape and atoms relaxed, at 0 K", "program": "dft", "known_error": "In our tests of r²SCAN on three strongly magnetic metals, the net moment's fall with pressure was within 12% of the measured one in two of them, but three times too small in YFe₂, and in 29 crystals whose d ln m/d ln V was 1 or more, another meta-GGA found no magnetic order in half, and typically differed by a factor of two in the rest."}, "notes": ["The values leave out spin–orbit coupling.", "The remaining notes are on the crystal's structure and ground state.", "r²SCAN puts the magnetic metals Cr, Fe and Co too low in energy beside many of their compounds, so one that has been made can seem unstable, most of all where that element is among its competing phases.", "r²SCAN can give a metal moments that are too large, or that the real one lacks, and can choose the wrong order."], "values": {"log_moment_slope_with_log_volume": 1.54, "hydrostatic_bulk_modulus_GPa": 123}, "structure": {"cell": {"a": 4.953, "c": 8.426}, "sites": [["Ti", "4f", "1/3", "2/3", 0.0696], ["Fe", "6h", 0.8246, 0.6492, 0.25], ["Sn", "2a", 0, 0, 0]], "relaxed_in": "r²SCAN", "starting_structure": "a guess, made by putting other elements into a known structure and scaling its cell"}, "ground_state": {"method": "r²SCAN", "program": "dft", "energy_above_hull_meV_per_atom": 55, "magnetic_order": "ferrimagnetic"}, "notes_on_the_results": {"notes": ["With 2% less and more volume (steps of 0.02 in ln V), and the shape and atoms relaxed, in the same magnetic order, the pressure changes by +2.57 and −2.34 GPa, which is a bulk modulus of 123 GPa. Each 1% of volume changes a by 0.30% and c by 0.40%.", "The integral of the spin density's size, which is 1.82 μB per atom, changes by −3.15% when squeezed and by +3.03% when stretched, so d ln m/d ln V is 1.54. The net moment changes by −0.037 and +0.036 μB per formula unit."]}, "run_times": {"this_property": ["r²SCAN relaxation in a fixed cell, 5 runs (12 atoms, 600 k-points, spin-polarised): from 24 s (2 steps) to 51 s (4 steps) on 16 vCPUs (Intel Xeon), summing to 2.9 min."]}}